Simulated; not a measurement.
{"formula": "YbCd3O4", "space_group": "Cmmm", "property": "optical response and colour of a metal", "method": {"name": "r²SCAN", "program": "dft", "known_error": "In our tests on 21 metals, its reflectance near 633 nm missed the measured one by 4 percentage points in the median, but by 19 to 28 in copper, TiN and AuAl₂, and in an earlier test by 38 in VN."}, "notes": ["The spectrum is that of independent particles, without local fields or spin–orbit coupling. The free electrons' damping isn't calculated, but taken as 0.1 eV. The transitions between bands are smeared by 0.1 eV, and their lifetimes, which would smooth peaks and dips, are left out.", "A reflectance is a flat surface's at normal incidence, and the colour is that of its mirror reflection in daylight. They and ε are means over polarisations. The film is free-standing and has that mean ε, and the sunlight is AM1.5G. The sphere is far smaller than the wavelength, and a value for a range is a mean over photon energy. The dip is the lowest clear local minimum from 390 to 750 nm, and its place is only rough.", "These are the figures of the magnetic order that is given, and can change much with that order. The plasma energy and colour can be far off if the moments are false. Correlation, which makes the electrons of a narrow f band heavier, is left out, so the real plasma energies are probably lower. r²SCAN misplaces the f levels of Yb, so the transitions from or to them are unreliable.", "The lowest plasmon is taken as the first energy at which ε₁ rises through zero with an ε₂ under 2, or under 5 if that zero is sharp. The strongest peak of energy loss can lie far higher.", "The remaining notes are on the crystal's structure and ground state.", "r²SCAN binds trivalent Yb too weakly, by about 0.6 eV for each Yb atom beyond its usual error, and divalent YbCl₂ by 0.4, in our tests against measurement. It also puts Yb's filled 4f levels too high, which narrows the gap of a compound of divalent Yb or closes it.", "r²SCAN can give a metal moments that are too large, or that the real one lacks, and can choose the wrong order."], "caution": "The crystal's structure or ground state is in some doubt; see the notes after the results.", "structure": {"cell": {"a": 6.705, "b": 9.497, "c": 3.388}, "sites": [["Yb", "2a", 0, 0, 0], ["Cd", "2b", 0.5, 0, 0], ["Cd", "4f", 0.25, 0.25, 0.5], ["O", "4h", 0.2407, 0, 0.5], ["O", "4i", 0, 0.2495, 0]], "relaxed_in": "r²SCAN", "starting_structure": "a calculated one from the Open Quantum Materials Database"}, "values": {"unscreened_plasma_energy_of_free_electrons_eV": 2.36, "least_unscreened_plasma_energy_over_polarisations_eV": 2.14, "polarisation_of_plasmon_and_onset": "along a", "lowest_plasmon_eV": 1.36, "interband_onset_eV": null, "width_of_clear_window_above_plasmon_eV": 2.36, "reflectance_percent": {"450 nm": 11, "550 nm": 8, "633 nm": 6, "650 nm": 5}, "permittivity_at_633_nm": {"ε1": 2.4, "ε2": 0.69}, "dip_in_reflectance": {"wavelength_nm": 720, "reflectance_percent": 4}, "interband_ε2": {"0.5 eV": 5.0, "0.75 eV": 1.7, "1 eV": 1.6, "1.25 eV": 1.1, "1.5 eV": 0.96, "2 eV": 0.6, "3 eV": 0.42, "5 eV": 3.8}, "colour_CIELAB": {"L*": 33, "a*": -1, "b*": -11, "C*": 11}, "sunlight_absorbed_by_an_opaque_piece_percent": 76, "daylight_through_a_10_nm_film_percent": 93, "width_of_hyperbolic_range_eV": 0.0, "absorption_of_a_small_sphere_in_water_um2_per_um3": {"400 to 700 nm": 3.0, "700 to 1350 nm": 21}, "mean_interband_ε2_from_800_to_2500_nm": 1.7}, "ground_state": {"method": "r²SCAN", "program": "dft", "energy_above_hull_meV_per_atom": 83, "magnetic_order": "ferromagnetic", "kind_of_order_is_decided_in_this_method": false}, "notes_on_the_results": {"notes": ["The free electrons' plasma energy is 2.36 eV (2.5 along a, 2.4 along b and 2.1 along c). The plasmon is given for light polarised along a, where the crystal conducts best. With the transitions between bands, the lowest plasmon lies at 1.36 eV, where that polarisation's ε₁ rises through zero and ε₂, with the free electrons' part, is 0.93. By axis, the lowest plasmons are: 1.36 eV along a, 1.32 eV along b and 1.36 eV along c.", "Up to 8 eV, the mean ε₂ of the transitions between bands has a local peak of 4.5 at 6.9 eV. For light polarised along a, the ε₂ of the transitions between bands is already over 1 at 0.3 eV, the lowest energy that is looked at, so no onset is given. But it falls under 1 higher up. Counting only energies below 5 eV, it stays there longest from 1.19 eV, and that stretch ends at 3.72 eV. It stays under 1 from the plasmon up to 3.72 eV, which is a clear window of 2.36 eV.", "Between 0.5 and 5 eV, a small sphere of it in water absorbs with its most prominent peak at 1.02 eV, where its cross-section for each volume is 50 μm² per μm³ and ε is −3.1 + 1.9i for the polarisation that absorbs most. The sphere's plasmon needs ε₁ near −3.5 and a small ε₂.", "The remaining notes are on the crystal's structure and ground state.", "The magnetic order is undecided, since the lowest states are too close to rank with confidence.", "With an open 4f shell on Yb, the crystal may really have a gap: in our tests r²SCAN left none in NaYbS₂, to which HSE06 gave 2.2 eV."]}, "run_times": {"this_property": ["r²SCAN single point with independent-particle optics (8 atoms, 864 k-points, 40 empty bands, k·p interpolation between the k-points, spin-polarised): 12 min on 16 vCPUs (Intel Xeon)."]}}